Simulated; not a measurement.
{"formula": "K2Fe(SO4)F3", "space_group": "Pbcn", "property": "band gap and magnetic moments under pressure", "method": {"name": "r²SCAN+U (U = 2.5 eV on Fe), from cells of slightly less and more volume with the shape and atoms relaxed, at 0 K", "program": "dft", "known_error": "In our tests of r²SCAN on nine mostly stiff crystals without moments, the gap's dE/d ln V was on average 1.0 eV from the measured one and its dE/dP 7 meV per GPa, though a soft crystal's error per GPa can be many times that, and those tests say nothing of a magnet's slopes."}, "notes": ["The remaining notes are on the crystal's structure and ground state.", "In our tests on oxides, the gap in r²SCAN with a U missed measured ones by 0.5 eV on average, and was about as often too wide as too narrow.", "r²SCAN+U can choose the wrong magnetic order, or give one to a crystal that really has none."], "caution": "Some of these results are doubtful; see the notes after them.", "structure": {"cell": {"a": 10.955, "b": 8.412, "c": 7.167}, "sites": [["K", "8d", 0.1967, 0.3284, 0.1877], ["Fe", "4a", 0, 0, 0], ["S", "4c", 0, 0.6854, 0.25], ["O", "8d", 0.0582, 0.2081, 0.6054], ["O", "8d", 0.0967, 0.4086, 0.8352], ["F", "4c", 0, 0.1027, 0.25], ["F", "8d", 0.1661, 0.0596, 0.9751]], "relaxed_in": "r²SCAN+U (U = 2.5 eV on Fe)", "starting_structure": "a calculated one from the Materials Cloud three-dimensional crystals database, as copied in the data set Massive Atomic Diversity"}, "values": {"gap_slope_with_pressure_meV_per_GPa": 1.4, "gap_slope_with_log_volume_eV": -0.05, "least_direct_gap_slope_with_log_volume_eV": -0.06, "log_moment_slope_with_log_volume": 0.0, "hydrostatic_bulk_modulus_GPa": 32.8}, "ground_state": {"method": "r²SCAN+U", "program": "dft", "energy_above_hull_meV_per_atom": 0, "band_gap_eV": 2.9, "magnetic_order": "antiferromagnetic"}, "notes_on_the_results": {"notes": ["With 2% less and more volume (steps of 0.02 in ln V), and the shape and atoms relaxed, in the same magnetic order, the pressure changes by +0.70 and −0.61 GPa, which is a bulk modulus of 32.8 GPa. Each 1% of volume changes a by 0.36%, b by 0.36% and c by 0.29%.", "The r²SCAN+U gap changes by +1 meV when squeezed and by −1 meV when stretched, so dE/d ln V is −0.05 eV and dE/dP is 1.4 meV per GPa.", "The gap stays direct, so the least direct gap has nearly the same slope.", "The integral of the spin density's size, which is 0.45 μB per atom, changes by 0.00% when squeezed and by 0.00% when stretched, so d ln m/d ln V is 0.00.", "A slope of under 1 eV in the volume is within the method's error, so even its sign is unsure."]}, "run_times": {"this_property": ["r²SCAN+U relaxation in a fixed cell, 6 runs (44 atoms, 72 k-points, spin-polarised): from 57 s (2 steps) to 2.2 min (5 steps) on 16 vCPUs (AMD EPYC), summing to 9.4 min.", "r²SCAN+U single point with band energies, 3 runs (44 atoms, 72 k-points, bands at 56 k-points, spin-polarised): 75 s to 1.7 min each on 16 vCPUs (AMD EPYC), summing to 4.5 min.", "Together these used 3.7 vCPU-hours."]}}